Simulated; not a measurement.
{"formula": "MnCl2", "space_group": "R-3m", "property": "infrared spectrum", "method": {"name": "r²SCAN+U+rVV10 (U = 1.7 eV on Mn), from the harmonic vibrations at Γ and the Born charges, with those charges from Berry phases, and with the electronic permittivity in HSE06", "program": "dft", "known_error": "In our tests of r²SCAN on 200 measured infrared and Raman lines of 41 crystals, half of the frequencies were within 1.6% and nine in ten within 7%, soft ones worst, but no intensity was compared with a measurement; none of those tests was on a magnet."}, "notes": ["By symmetry, the optical modes are A1g + Eg, seen in Raman spectra alone; and A2u + Eu, seen in infrared spectra alone.", "Only a few kinds of bond are examined in naming a mode's motion, so it may also stretch others.", "The lines are at their harmonic, transverse frequencies. Stability away from Γ wasn't calculated. Intensities are areas, averaged over directions and for a mole of the formula as it's written. A relative one has the largest as 100, and is null where symmetry forbids the line. Brackets give the direction of the field that is absorbed. Only the main shares of the kinetic energy are given.", "The remaining notes are on the crystal's structure and ground state.", "In our tests on five chlorides and bromides, the gap in r²SCAN with a U was up to 1.5 eV too narrow.", "r²SCAN+U+rVV10 can choose the wrong magnetic order, or give one to a crystal that really has none."], "caution": "Some of these results are doubtful; see the notes after them.", "structure": {"cell": {"a": 3.692, "c": 17.423}, "sites": [["Mn", "3a", 0, 0, 0], ["Cl", "6c", 0, 0, 0.2536]], "relaxed_in": "r²SCAN+U+rVV10 (U = 1.7 eV on Mn)", "starting_structure": "a calculated one from the Materials Project"}, "values": {"infrared_active_lines": 2, "strongest_line_cm-1": 180, "its_intensity_km_per_mol": 410, "total_intensity_km_per_mol": 482, "highest_polar_longitudinal_frequency_cm-1": 290, "lines": [{"frequency_cm-1": 148, "symmetry": "Eg", "relative_intensity": null, "raman_active": true, "kinetic_energy": "Cl 100%"}, {"frequency_cm-1": 180, "symmetry": "Eu (⊥ c)", "relative_intensity": 100, "raman_active": false, "kinetic_energy": "Mn 56%, Cl 44%", "motion": "stretches Mn–Cl"}, {"frequency_cm-1": 241, "symmetry": "A1g", "relative_intensity": null, "raman_active": true, "kinetic_energy": "Cl 100%"}, {"frequency_cm-1": 256, "symmetry": "A2u (∥ c)", "relative_intensity": 18, "raman_active": false, "kinetic_energy": "Mn 56%, Cl 44%", "motion": "stretches Mn–Cl"}]}, "ground_state": {"method": "r²SCAN+U+rVV10", "program": "dft", "energy_above_hull_meV_per_atom": 0, "magnetic_order": "antiferromagnetic"}, "notes_on_the_results": {"notes": ["Those differ slightly, which adds to the error of any difference between the runs, and can by itself fail a check.", "The field's k-mesh was a little too coarse. So HSE06's response is corrected by half of the change that PBEsol+U shows from that mesh to a converged one, since HSE06's electronic permittivity changed by about that share in our tests. Uncorrected, the mean electronic permittivity is 3.12. In our tests HSE06's electronic permittivity was 5% below the measured one in MnO, and 7 to 25% below PBEsol+U's in four oxides.", "The Born charges, as means over directions and each element's atoms, are 2.21 for Mn and −1.10 for Cl. A line's dipole needn't follow from the mean Born charges, since their principal values run from 1.52 to 2.55 for Mn and from −1.28 to −0.76 for Cl."]}, "run_times": {"this_property": ["r²SCAN+U+rVV10 finite-difference Γ-point phonons with their ground state (6 atoms, 100 k-points, spin-polarised): 11 s on 16 vCPUs (AMD EPYC).", "r²SCAN+U+rVV10 single point with Berry-phase polarisation, 4 runs (6 atoms, 6×6×6 k-mesh, spin-polarised): 9 to 24 s each on 4 vCPUs (AMD EPYC), summing to 80 s.", "HSE06 single point (6 atoms, 16 k-points, spin-polarised): 7 s on 16 vCPUs (AMD EPYC).", "HSE06 DFPT permittivity and Born charges with their ground state (6 atoms, 16 k-points, spin-polarised): 7.8 min on 16 vCPUs (AMD EPYC).", "PBEsol+U single point, 2 runs (6 atoms, spin-polarised): 5 s (100 k-points) and 9 s (338 k-points) on 4 vCPUs (AMD EPYC).", "PBEsol+U single point with band energies, 2 runs (6 atoms, 338 k-points, spin-polarised): 9 s (bands at 15 k-points) and 13 s (bands at 60 k-points) on 4 vCPUs (AMD EPYC).", "PBEsol+U DFPT permittivity and Born charges with their ground state (6 atoms, 16 k-points, spin-polarised): 18 s on 4 vCPUs (AMD EPYC).", "PBEsol+U DFPT permittivity and Born charges with their ground state (6 atoms, 100 k-points, further k-points of its own for the field's response, spin-polarised): 18 s on 4 vCPUs (AMD EPYC).", "Together these used 2.3 vCPU-hours."]}}